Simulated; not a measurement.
{"formula": "Rb2PtCl6", "space_group": "Fm-3m", "property": "Seebeck coefficient against doping and temperature", "of": {"carriers": "electrons"}, "method": {"name": "Boltzmann equation at a constant relaxation time, on HSE06's bands with spin–orbit coupling, as our own script fitted them to its levels and r²SCAN's", "program": "The DFT code and BoltzTraP2 26.3.1", "known_error": "In our only tests with gaps over 1 eV in r²SCAN, on three oxides and TiCoSb, whose gaps reach 2.2 eV, it fell short of all 14 measured coefficients, typically by a third."}, "notes": ["BoltzTraP2 interpolated the bands from 35 k-points that symmetry leaves distinct, and misses further points near the edges by about 1 meV.", "Each mass is that of one parabolic band with as many electrons and the same conductivity or Seebeck coefficient.", "While one sign of carrier conducts, the coefficient depends on how the relaxation time changes with energy, and not on its length. The second set of values has scattering in proportion to the density of states, which in doped crystals missed measurements by more, nearly always falling short, and sometimes had the wrong sign.", "The highest power factor is sought among the dopings of 10¹⁷ to 10²¹ per cm³ that give the coefficient the carriers' own sign, and leave the Fermi level within 0.5 eV of the gap.", "Doping only moves the Fermi level in the static crystal's bands, which is crude at 10²¹ per cm³. Phonon drag and polarons are left out, and whether the crystal can be so doped or so heated isn't calculated.", "The remaining notes are on the crystal's structure and ground state.", "In our tests on compounds of Rh, Ir, Pd, Pt or Au with oxygen or a halogen, the gap in r²SCAN+rVV10 was typically 30 to 50% narrower than HSE06's, which may itself be too wide.", "With spin–orbit coupling a gap in r²SCAN+rVV10 is usually too narrow, so it needn't be nearer the real one than the gap without."], "caution": "Some of these results are doubtful; see the notes after them.", "structure": {"cell": {"a": 9.824}, "sites": [["Rb", "8c", 0.25, 0.25, 0.25], ["Pt", "4a", 0, 0, 0], ["Cl", "24e", 0.2374, 0, 0]], "relaxed_in": "r²SCAN+rVV10", "starting_structure": "a measured one from the Crystallography Open Database"}, "values": {"net_doping_per_cm3": [1e+18, 1e+19, 1e+20, 1e+21], "seebeck_coefficient_microvolt_per_K": {"300 K": [-539, -343, -160, -43], "600 K": [-630, -433, -240, -82], "900 K": [-681, -483, -287, -110]}, "seebeck_coefficient_with_scattering_by_density_of_states_microvolt_per_K": {"300 K": [-485, -290, -115, -9], "600 K": [-573, -376, -185, -37], "900 K": [-624, -426, -232, -66]}, "conductivity_over_relaxation_time_1e18_per_ohm_m_s": {"300 K": [0.039, 0.39, 3.8, 30], "600 K": [0.035, 0.35, 3.4, 27], "900 K": [0.031, 0.31, 3.0, 25]}, "fermi_level_above_the_conduction_band_bottom_eV": {"300 K": [-0.1, -0.04, 0.04, 0.22], "600 K": [-0.25, -0.13, 0.0, 0.2], "900 K": [-0.43, -0.25, -0.07, 0.18]}, "conductivity_mass_in_electron_masses": {"300 K": [0.72, 0.72, 0.74, 0.95], "600 K": [0.8, 0.8, 0.82, 1.0], "900 K": [0.91, 0.91, 0.93, 1.1]}, "seebeck_mass_in_electron_masses": {"300 K": [1.4, 1.4, 1.4, 1.5], "600 K": [1.4, 1.4, 1.4, 1.4], "900 K": [1.4, 1.4, 1.4, 1.3]}, "highest_power_factor_over_relaxation_time_1e10_W_per_m_K2_s": {"300 K": 9.8, "600 K": 24, "900 K": 35}, "doping_at_that_power_factor_per_cm3": {"300 K": 1e+20, "600 K": 3e+20, "900 K": 4e+20}, "seebeck_coefficient_at_that_power_factor_microvolt_per_K": {"300 K": -139, "600 K": -153, "900 K": -168}, "gap_of_these_bands_eV": 3.04}, "ground_state": {"method": "r²SCAN+rVV10", "program": "dft", "energy_above_hull_meV_per_atom": 0, "magnetic_order": "none"}, "notes_on_the_results": {"notes": ["The bands are r²SCAN's, corrected by a fit to HSE06's own levels at 36 k-points. Near the edges the fit misses a point that is left out of it by about 13 meV, on average.", "The bands have a gap of 3.04 eV, against a gap of 1.91 eV in r²SCAN with spin–orbit coupling.", "Within 0.3 eV of their bottom, the conduction bands have minima at X (3 valleys). Near the valence band's top the fit misses one of HSE06's own levels by 27 meV. Valleys with a barrier of under 15 meV between them count as one."]}, "run_times": {"this_property": ["r²SCAN single point, 2 runs (9 atoms): 5 s (4×4×4 k-mesh) and 9 s (6×6×6 k-mesh) on 4 vCPUs (AMD EPYC).", "r²SCAN single point with band energies, 2 runs (9 atoms, 4×4×4 k-mesh): 6 s (bands at 3 k-points) and 9 s (bands at 20 k-points) on 4 vCPUs (AMD EPYC).", "r²SCAN+SOC single point with band energies, 2 runs (9 atoms, 4×4×4 k-mesh): 8 s (bands at 16 k-points) and 13 s (bands at 40 k-points) on 16 vCPUs (AMD EPYC).", "r²SCAN+SOC single point with band energies, 2 runs (9 atoms, 4×4×4 k-mesh, bands at 3 k-points): 12 s each on 4 vCPUs (AMD EPYC).", "Gaussian-process model of a hybrid's correction to the bands, 4 runs: 1 s each on 4 vCPUs, summing to 4 s.", "HSE06+SOC single point with band energies, 3 runs (9 atoms, 16 k-points, light settings): from 28 s (bands at 3 k-points) to 91 s (bands at 28 k-points) on 16 vCPUs (AMD EPYC), summing to 2.5 min.", "BoltzTraP2, band interpolation and Boltzmann transport (9 atoms, 14 bands, 35 irreducible k-points): 5 s on 4 vCPUs (AMD EPYC).", "BoltzTraP2, band interpolation and search for valleys (9 atoms, 14 bands, 35 irreducible k-points): 2 s on 4 vCPUs (AMD EPYC).", "Together these used 51 vCPU-minutes."]}}